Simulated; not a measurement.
{"formula": "Cs4RbKSb2", "space_group": "P-6m2", "property": "effective masses", "method": {"name": "r²SCAN+rVV10 without spin–orbit coupling or phonons, as the bare bands' conductivity masses, averaged over each edge's carriers at 300 K", "program": "The DFT code and BoltzTraP2 26.3.1", "known_error": "In our tests against HSE06 with spin–orbit coupling, r²SCAN's mean masses were 8% off for the electrons of 12 semiconductors and 13% off for the holes of nine, which were mostly too light."}, "notes": ["A carrier's mass is the harmonic mean over directions.", "The distance to the next band is the least at one k-point, among the states within 0.1 eV of the edge.", "Spin–orbit coupling on its heavy atoms can change the masses markedly."], "caution": "The crystal's structure or ground state is in some doubt; see the notes after the results.", "values": {"electron_mass_mₑ": 0.22, "electron_masses_by_direction_mₑ": {"in the ab plane": 0.22, "along c": 0.21}, "electron_density_of_states_mass_mₑ": 0.21, "effective_density_of_conduction_states_at_300_K_per_cm3": 2.4e+18, "conduction_bottom_at": "Γ", "distance_to_the_next_conduction_band_eV": 1.49, "hole_mass_mₑ": 2.2, "hole_masses_by_direction_mₑ": {"in the ab plane": 2.0, "along c": 2.8}, "hole_density_of_states_mass_mₑ": 3.9, "effective_density_of_valence_states_at_300_K_per_cm3": 2e+20, "valence_top_at": "M", "distance_to_the_next_valence_band_eV": 0.08}, "structure": {"cell": {"a": 6.277, "c": 11.813}, "sites": [["Cs", "2g", 0, 0, 0.3343], ["Cs", "2h", "1/3", "2/3", 0.1653], ["Rb", "1e", "2/3", "1/3", 0], ["K", "1f", "2/3", "1/3", 0.5], ["Sb", "1a", 0, 0, 0], ["Sb", "1d", "1/3", "2/3", 0.5]], "relaxed_in": "r²SCAN+rVV10", "starting_structure": "a calculated one from the Open Quantum Materials Database"}, "ground_state": {"method": "r²SCAN+rVV10", "program": "dft", "energy_above_hull_meV_per_atom": 17, "magnetic_order": "none"}, "notes_on_the_results": {"notes": ["The remaining notes are on the crystal's structure and ground state.", "In r²SCAN+rVV10, a gap as narrow as this crystal's is often half the real one, or less."]}, "run_times": {"this_property": ["r²SCAN+rVV10 single point with band energies, 3 runs (8 atoms, 75 k-points): from 26 s (bands at 24 k-points) to 30 s (bands at 13 k-points) on 4 vCPUs (Intel Xeon), summing to 82 s.", "r²SCAN+rVV10 single point with band energies, 3 runs (8 atoms, 75 k-points): from 7 s (bands at 131 k-points) to 31 s (bands at 320 k-points) on 16 vCPUs, summing to 67 s.", "BoltzTraP2, band interpolation and Boltzmann transport (8 atoms, 5 bands, 160 irreducible k-points): 8 s on 4 vCPUs (Intel Xeon).", "Together these used 24 vCPU-minutes."]}}